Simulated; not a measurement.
{"formula": "NaBr·H2O", "space_group": "Pmma", "property": "refractive index and optical absorption", "method": {"name": "r²SCAN+rVV10 by independent particles, moved to HSE06's gap, without excitons, local fields, phonons or spin–orbit coupling", "program": "dft", "known_error": "In our tests on 54 crystals with direct gaps over 1.2 eV, it missed the refractive index measured below the gap by 3% on average, while Abbe numbers were about a quarter too high, and absorption near the edge was often only half the measured."}, "notes": ["Local fields would lower the index and the absorption most for light polarised perpendicular to its layers. In our tests on four layered semiconductors, that index less the one within the layers was 0.2 to 0.6 too high, so a large birefringence may be half the real one, and a small one many times too small or of the wrong sign.", "The remaining notes are on the crystal's structure and ground state.", "The gap in r²SCAN+rVV10 is typically 20 to 30% too narrow, by our tests."], "structure": {"cell": {"a": 6.748, "b": 4.202, "c": 5.442}, "sites": [["Na", "2a", 0, 0, 0], ["O", "2e", 0.25, 0, 0.2983], ["H", "4k", 0.25, 0.1807, 0.4108], ["Br", "2f", 0.25, 0.5, 0.7689]], "relaxed_in": "r²SCAN+rVV10", "starting_structure": "a calculated one, made by putting other elements into a structure from the Materials Project or the Crystallography Open Database and relaxing it with the learned potential PET-OMat"}, "values": {"refractive_index_at_long_wavelengths": 1.59, "electronic_permittivity": 2.53, "refractive_index_at_589_nm": 1.61, "refractive_index_at_589_nm_by_polarisation": {"along a": 1.57, "along b": 1.63, "along c": 1.64}, "birefringence_at_long_wavelengths": 0.059, "birefringence_at_589_nm": 0.063, "abbe_number": 41, "onset_of_direct_absorption_at_1_per_μm_eV": 5.72, "onset_above_band_gap_eV": 0.14, "onset_of_direct_absorption_at_10_per_μm_eV": 6.36, "direct_absorption_at_589_nm_per_μm": 0, "efficiency_of_an_ideal_solar_cell_0.5_μm_thick_by_direct_absorption_percent": 0.0}, "ground_state": {"method": "r²SCAN+rVV10", "program": "dft", "energy_above_hull_meV_per_atom": 6, "magnetic_order": "none"}, "notes_on_the_results": {"notes": ["Every transition is moved up by 0.71 eV, which makes the least direct gap 5.66 eV, as in HSE06. The band gap in HSE06 is 5.58 eV, and without phonons nothing is absorbed between the two.", "The transition across r²SCAN+rVV10's least direct gap, at Γ, is allowed: its Kane energy 2|p|²/m is 2.30 eV, as a mean over polarisations (6.9 along a, 0.00 along b and 0.00 along c). Another strong transition lies only 0.09 eV higher, and isn't counted.", "Some polarisation reaches 1 per μm at 5.67 eV, and at 5.82 eV all of them do, a spread of 0.15 eV. By axis, it is first reached at 5.67 eV along a, 5.82 eV along b and 5.74 eV along c.", "Up to 13 eV, the mean ε₂, smoothed by 0.1 eV, has peaks of 4.5 at 9.0 eV, 3.6 at 10.4 eV and 4.0 at 11.7 eV.", "The onsets share the error of HSE06's gap. In our tests on crystals other than halides to which it gave 4 to 6 eV, HSE06 missed 14 measured band gaps by 0.4 eV on average, nearly always too narrow, and 28 edges of absorption by as much, either way."]}, "run_times": {"this_property": ["HSE06 single point with band energies (10 atoms, 54 k-points, bands at 7 k-points): 7 s on 16 vCPUs (AMD EPYC).", "r²SCAN+rVV10 single point with independent-particle optics (10 atoms, 120 k-points, 60-point k-mesh for the optics, 57 bands, k·p interpolation between the k-points): 54 s on 4 vCPUs (Intel Xeon).", "r²SCAN+rVV10 single point with independent-particle optics (10 atoms, 120 k-points, 1 k-point for the optics, 21 empty bands): 15 s on 4 vCPUs (Intel Xeon).", "Together these used 6.5 vCPU-minutes."]}}